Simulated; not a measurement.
{"formula": "Nb3SI7", "space_group": "P2_1/c", "property": "orbital make-up of the electronic states", "method": {"name": "r²SCAN+rVV10, with Löwdin's projections of the states", "program": "our DFT code", "known_error": "In our tests on 61 crystals, our DFT code and VASP agreed within 0.05 eV on a centre and 1 point on a share nine times in ten, but another choice of orbitals often changes a share by 10 to 60% of itself, and typically moves a centre by 0.1 eV, or by 0.3 for an early metal's d and 0.7 for a metal's p."}, "notes": ["Our DFT code projects the states on free atoms' orbitals, made orthogonal by Löwdin's method, and our own script averages over energy, so counts and shares are approximate.", "A shell's centre is the mean energy of the middle 80% of its filled states, over all its element's atoms, and its marks are the means around their 10% and 90% points. Its count includes its share of the bonds, so a formally empty shell has one too.", "Energies are from the valence-band top, and states are counted down to −17 eV. A shell may have gaps between its marks, so its centre is a mean and needn't be a level. Weight in a distant band can pull a mark far out, and the centre too.", "The shares of the highest filled and the lowest empty state are means over any states that are degenerate with them. Those within 0.3 eV can differ, since a flatter band nearby can outweigh that state.", "The rest of the states lies in shells that aren't named, such as most elements' outer s, or in no orbital, as between the atoms. Most metals' empty p shells aren't projected on, so their neighbours' counts and shares take in part of that weight.", "These states are calculated without spin–orbit coupling, which would split I 5p.", "The remaining notes are on the crystal's structure and ground state.", "A real form can lie above another if it is made at high pressure or temperature. DFT can also misrank two forms, as r²SCAN puts rutile above anatase, and hcp Co above bcc."], "caution": "The crystal's structure or ground state is in some doubt; see the notes after the results.", "structure": {"cell": {"a": 15.626, "b": 12.502, "c": 7.865, "beta": 99.9}, "sites": [["Nb", "4e", 0.1386, 0.0022, 0.0823], ["Nb", "4e", 0.2923, 0.6101, 0.6334], ["Nb", "4e", 0.2946, 0.1104, 0.1567], ["S", "4e", 0.2452, 0.0111, 0.8944], ["I", "4e", 0.0192, 0.0051, 0.7603], ["I", "4e", 0.1346, 0.7253, 0.576], ["I", "4e", 0.1386, 0.2291, 0.1124], ["I", "4e", 0.2359, 0.5101, 0.921], ["I", "4e", 0.3695, 0.7188, 0.3713], ["I", "4e", 0.3773, 0.2434, 0.933], ["I", "4e", 0.4533, 0.5047, 0.7317]], "relaxed_in": "r²SCAN+rVV10", "starting_structure": "a measured one from the Crystallography Open Database"}, "values": {"filled_shells": {"Nb 4d": {"electrons_per_atom": 4.1, "centre_eV": -2.48, "lower_mark_eV": null, "upper_mark_eV": -0.3}, "S 3p": {"electrons_per_atom": 4.3, "centre_eV": -3.6, "lower_mark_eV": -4.9, "upper_mark_eV": -1.4}, "I 5p": {"electrons_per_atom": 5.2, "centre_eV": -2.77, "lower_mark_eV": -4.6, "upper_mark_eV": -1.1}}, "shares_within_0.3_eV_of_the_valence_band_top_percent": {"Nb 4d": 63, "I 5p": 32, "S 3p": 3, "the rest": 2}, "shares_within_0.3_eV_of_the_conduction_band_bottom_percent": {"Nb 4d": 70, "I 5p": 22, "S 3p": 5, "the rest": 4}, "shares_of_the_highest_filled_state_percent": {"Nb 4d": 59, "I 5p": 36, "S 3p": 4, "the rest": 1}, "shares_of_the_lowest_empty_state_percent": {"Nb 4d": 72, "I 5p": 18, "S 3p": 6, "the rest": 4}}, "ground_state": {"method": "r²SCAN+rVV10", "program": "our DFT code", "energy_above_hull_meV_per_atom": 12, "magnetic_order": "none"}, "notes_on_the_results": {"notes": ["Part of Nb 4d lies far down, among the s bands, which pull its lower mark down to −6.9 eV, so that isn't given as a value.", "The remaining notes are on the crystal's structure and ground state.", "The crystal lies 12 meV per atom above another structure of this formula, one built by analogy with a form of Nb₃TeI₇, in space group P6_3mc.", "At its size, the gap in r²SCAN+rVV10 is typically 20 to 40% too narrow, by our tests, and can be under half the real one."]}, "run_times": {"this_property": ["Our DFT code, r²SCAN+rVV10 single point with density of states (44 atoms, 36 k-points, 140-point k-mesh for the density of states): 10 min on 16 vCPUs (Intel Xeon)."]}}